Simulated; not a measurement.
{"formula": "HoPaN2Se", "space_group": "I4mm", "property": "relaxed structure and formation energy", "method": {"name": "r²SCAN", "program": "Our DFT code, and our DFT code for spin–orbit coupling", "known_error": "On compounds of Pa to Cm in our tests, with or without rVV10, it missed over 50 measured formation enthalpies by 0.07 to 0.08 eV per atom and 147 volumes by 2.2% on average. Its competing phases and elements may have used any of our builds. Put on one zero, their energies agreed within 0.13 meV per atom in nine of ten, but about one magnetic run in fifty ended in another state."}, "notes": ["A learned potential took the relaxation's first steps, and DFT finished it. No distortion of lower symmetry was looked for, except any that an order of spins or orbitals brings, so the crystal may be unstable against one.", "The values with spin–orbit coupling rest on a further run, with no atom moved. All the others leave it out. With Pa to Cm we haven't tested the coupling's effect on the formation energy against measurement, and it can differ much between functionals and between programs.", "The hull is built from a list of measured and predicted phases of these elements, in the same method. Most of those were relaxed by a learned potential and then loosely by DFT, which in a few left the potential's cell as it was.", "Our list of phases has no other structure of this formula, so none was compared.", "Few compounds of Pa have been made, so a missing competing phase is likelier than usual.", "Ho is calculated as trivalent, with its 4f electrons held in the core, so their moment and levels are left out. Its PAW file is pslibrary's, regenerated with an added f projector that was set by agreement with VASP.", "Protactinium has no stable isotope, so this crystal is radioactive.", "The gap in r²SCAN is typically 20 to 30% too narrow, by our tests.", "With spin–orbit coupling a gap in r²SCAN is usually too narrow, so it needn't be nearer the real one than the gap without."], "structure": {"cell": {"a": 3.878, "c": 12.096}, "sites": [["Ho", "2a", 0, 0, 0], ["Pa", "2a", 0, 0, 0.3206], ["N", "4b", 0, 0.5, 0.4016], ["Se", "2a", 0, 0, 0.6571]], "relaxed_in": "r²SCAN", "before_relaxation": {"source": "a calculated one from the Alexandria database", "space_group": "I4mm", "cell": {"a": 3.894, "c": 12.149}, "sites": [["Ho", "2a", 0, 0, 0], ["Pa", "2a", 0, 0, 0.3206], ["N", "4b", 0, 0.5, 0.4021], ["Se", "2a", 0, 0, 0.6595]]}}, "values": {"formation_energy_eV_per_atom": -2.058, "energy_above_hull_meV_per_atom": 0, "band_gap_eV": 1.92, "gap_is_direct": false, "least_direct_gap_eV": 2.06, "density_g_per_cm3": 9.18, "volume_Å3_per_atom": 18.19, "magnetic_order_without_4f_moments": "none", "formation_energy_with_spin_orbit_eV_per_atom": -2.071, "band_gap_with_spin_orbit_eV": 1.71, "least_direct_gap_with_spin_orbit_eV": 1.86, "dimensions_of_bonding": 3, "is_polar": true, "nearest_neighbours_Å": {"Pa–N": 2.17, "Ho–N": 2.27, "Ho–Se": 3.34}, "neighbours": {"Ho": "4 N at 2.27 Å and 4 Se at 3.34 Å [HoN₄Se₄ square antiprism]", "Pa": "4 N at 2.17 Å and 4 Se at 3.38 Å [PaN₄Se₄ square antiprism; 1 more Se at 4.07 Å]", "N": "2 Pa at 2.17 Å and 2 Ho at 2.27 Å", "Se": "4 Ho at 3.34 Å and 4 Pa at 3.38 Å"}, "shortest_distances_of_other_pairs_Å": {"Ho–Pa": 3.5, "Ho–Ho": 3.88, "Pa–Pa": 3.88}, "lowest_mixture_of_other_formulas": [{"formula": "Ho4N2Se3", "space_group": "C2/m", "share_of_atoms": 0.45, "formation_energy_eV_per_atom": -2.132, "structure_is_by_analogy": true}, {"formula": "Pa7N12", "space_group": "R-3", "share_of_atoms": 0.317, "formation_energy_eV_per_atom": -1.9, "structure_is_by_analogy": true}, {"formula": "Pa3N4Se", "space_group": "P4/mmm", "share_of_atoms": 0.133, "formation_energy_eV_per_atom": -2.015, "structure_is_from": "Alexandria"}, {"formula": "PaNSe", "space_group": "P4/nmm", "share_of_atoms": 0.1, "formation_energy_eV_per_atom": -2.018, "structure_is_from": "Alexandria"}], "energy_above_that_mixture_meV_per_atom": -27}, "notes_on_the_results": {"notes": ["Through its 4 N and 4 Se, Ho shares faces with 4 Ho and 1 Pa, edges with 8 Pa, and corners with 4 Ho and 4 Pa. Through its 4 N and 4 Se, Pa shares faces with 1 Ho and 4 Pa, edges with 8 Ho, and corners with 4 Ho and 4 Pa.", "The formation energy is relative to hcp Ho (with weak ferromagnetic 5d moments in r²SCAN; another order or stacking of that metal may lie slightly lower), tetragonal Pa, N₂ molecules and trigonal Se.", "Formation energies here have false steps from one lanthanide to the next. The energy above the hull mostly cancels these steps. These calculations overstate the lanthanides' contraction. In our r²SCAN tests against measured cells, insulators' volumes were typically 2% too large with Pr or Nd and 1 to 2% too small with Dy to Tm, against 0.5% too large with Y, La or Lu.", "No moments survive from a start with parallel spins.", "The band gap is indirect, from Γ to the zone-boundary point k = (0, 0, 1). The least direct gap lies at Γ. Here k is in the reciprocal axes of the conventional cell.", "The earlier builds can't add it with PAW files that hold 4f electrons in the core. The two runs' gaps are 1.71 eV with the coupling and 1.92 eV without it, and the gap that is given adds that change to the ground state's own."]}, "run_times": {"relaxation_and_ground_state": ["The learned potential PET-OMat, first guess at the structure, which DFT may not use (5 atoms): 10 s on 4 vCPUs (AMD EPYC).", "Our DFT code, r²SCAN single point, 2 runs (5 atoms): 14 s (100 k-points, spin-polarised) and 30 s (400 k-points) on 4 vCPUs (Intel Xeon).", "Our DFT code, r²SCAN relaxation (5 atoms, 100 k-points, 6 steps): 14 s on 4 vCPUs (Intel Xeon).", "Our DFT code, r²SCAN single point with band energies, 4 runs (5 atoms, 100 k-points): from 8 s (bands at 11 k-points) to 24 s (bands at 65 k-points) on 4 vCPUs (Intel Xeon), summing to 59 s.", "Our DFT code, r²SCAN single point with band energies (5 atoms, 75 k-points, bands at 9 k-points): 22 s on 4 vCPUs (Intel Xeon).", "Our DFT code, r²SCAN+SOC single point with band energies (5 atoms, 75 k-points, bands at 9 k-points, with a search for the band edges over many further k-points): 75 s on 4 vCPUs (Intel Xeon).", "Together these used 15 vCPU-minutes."]}}